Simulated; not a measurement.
{"formula": "RbK2Mn2F7", "space_group": "I4/mmm", "property": "relaxed structure and formation energy", "method": {"name": "r²SCAN+U (U = 1.7 eV on Mn)", "program": "dft", "known_error": "On oxides and halides with a U in our tests, it missed measured formation enthalpies by 0.03 eV per atom and volumes by 1% on average. Its competing phases and elements may have used one too. Put on one zero, their energies agreed within 0.13 meV per atom in nine of ten, but about one magnetic run in fifty ended in another state."}, "notes": ["A learned potential took the relaxation's first steps, and DFT finished it. No distortion of lower symmetry was looked for, except any that an order of spins or orbitals brings, so the crystal may be unstable against one.", "The hull is built from a list of measured and predicted phases of these elements, in the same method. Most of those were relaxed by a learned potential and then loosely by DFT, which in a few left the potential's cell as it was.", "The energies of the metals with a U, and of O₂, F₂ and Cl₂, each have a shift that is fitted to measured formation enthalpies.", "In our tests on fluorides of Cr and Co, the method favoured the metal's higher valence by about 0.2 eV per metal atom, which bears on the energy above the hull.", "A label such as F1 counts that element's sites, in the structure's order.", "The formation energy is relative to bcc Rb, bcc K, Mn's fitted energy and F₂'s fitted energy.", "Our list of phases has no other structure of this formula, so none was compared.", "Its gap is called direct or indirect in the zone of the magnetic cell, which is twice as large as the crystal's primitive cell and folds its bands.", "In our tests on five chlorides and bromides, the gap in r²SCAN with a U was up to 1.5 eV too narrow. We have tested no fluoride, whose gap may be several eV too narrow.", "r²SCAN+U can choose the wrong magnetic order, or give one to a crystal that really has none."], "values": {"formation_energy_eV_per_atom": -3.023, "energy_above_hull_meV_per_atom": 0, "band_gap_eV": 4.11, "gap_is_direct": false, "least_direct_gap_eV": 4.16, "density_g_per_cm3": 3.52, "volume_Å3_per_atom": 16.0, "magnetic_order": "antiferromagnetic", "kind_of_order_is_decided_in_this_method": true, "net_moment_μB_per_formula_unit": 0.0, "dimensions_of_bonding": 3, "is_polar": false, "nearest_neighbours_Å": {"Mn–F": 2.08, "K–F": 2.57, "Rb–F": 2.98}, "neighbours": {"Rb": "12 F (4 at 2.98 and 8 at 3.00 Å) [RbF₁₂ cuboctahedron]", "K": "9 F (1 at 2.57, 4 at 2.82 and 4 at 2.99 Å)", "Mn": "6 F (1 at 2.08, 4 at 2.11 and 1 at 2.15 Å) [MnF₆ octahedron]", "F1": "2 Mn at 2.15 Å (180° apart) and 4 Rb at 2.98 Å", "F2": "1 Mn at 2.08 Å and 5 K (1 at 2.57 and 4 at 2.99 Å)", "F3": "2 Mn at 2.11 Å (179° apart), 2 K at 2.82 Å and 2 Rb at 3.00 Å"}, "shortest_distances_of_other_pairs_Å": {"K–Mn": 3.52, "Rb–Mn": 3.67}, "lowest_mixture_of_other_formulas": [{"formula": "K3Mn2F7", "space_group": "I4/mmm", "share_of_atoms": 0.5, "formation_energy_eV_per_atom": -3.021, "structure_is_from": "the Materials Project"}, {"formula": "RbMnF3", "space_group": "Pm-3m", "share_of_atoms": 0.417, "formation_energy_eV_per_atom": -3.043, "structure_is_from": "the Materials Project"}, {"formula": "KF", "space_group": "Fm-3m", "share_of_atoms": 0.083, "formation_energy_eV_per_atom": -2.939, "structure_is_from": "the Materials Project"}], "energy_above_that_mixture_meV_per_atom": 0}, "structure": {"cell": {"a": 4.213, "c": 21.635}, "sites": [["Rb", "2a", 0, 0, 0], ["K", "4e", 0, 0, 0.1855], ["Mn", "4e", 0, 0, 0.4008], ["F", "2b", 0, 0, 0.5], ["F", "4e", 0, 0, 0.3044], ["F", "8g", 0, 0.5, 0.0986]], "relaxed_in": "r²SCAN+U (U = 1.7 eV on Mn)", "before_relaxation": {"source": "a calculated one from the Materials Project", "space_group": "I4/mmm", "cell": {"a": 4.284, "c": 21.995}, "sites": [["Rb", "2a", 0, 0, 0], ["K", "4e", 0, 0, 0.1862], ["Mn", "4e", 0, 0, 0.4008], ["F", "2b", 0, 0, 0.5], ["F", "4e", 0, 0, 0.3047], ["F", "8g", 0, 0.5, 0.0987]]}}, "notes_on_the_results": {"notes": ["Through its 6 F, Mn shares corners with 5 Mn (Mn–F–Mn 179 to 180°). That count leaves out Rb and K.", "The relaxed crystal is itself among the listed phases, one from the Materials Project, and the Materials Project or the COD lists a sample in its space group.", "Occupations of the d shells' natural orbitals, out of 1 for each spin, with U = 1.7 eV on Mn: Mn, majority 1.00 × 3, 0.99 × 2 and minority 0.08 × 2, 0.03 × 3."]}, "run_times": {"relaxation_and_ground_state": ["r²SCAN+U single point, 9 runs (spin-polarised): from 6 s (12 atoms, 72 k-points, light settings) to 19 s (24 atoms, 32 k-points, light settings) on 4 vCPUs (AMD EPYC), summing to 1.8 min.", "r²SCAN+U single point, 3 runs (24 atoms, spin-polarised): from 7 s (36 k-points, light settings) to 12 s (100 k-points) on 16 vCPUs (AMD EPYC), summing to 26 s.", "r²SCAN+U relaxation (12 atoms, 64 k-points, spin-polarised, 6 steps): 21 s on 4 vCPUs (AMD EPYC).", "r²SCAN+U single point with band energies, 2 runs (24 atoms, 100 k-points, spin-polarised): 18 s (bands at 31 k-points) and 28 s (bands at 49 k-points) on 16 vCPUs (AMD EPYC).", "Together these used 28 vCPU-minutes."]}}